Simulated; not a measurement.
{"formula": "Y2RhPdGa4", "space_group": "Amm2", "property": "relaxed structure and formation energy", "method": {"name": "r²SCAN", "program": "dft", "known_error": "On alloys and other crystals with few anions or none in our tests, it missed measured formation enthalpies by 0.05 eV per atom and volumes by 1.5% on average. Its competing phases and elements may have used any of our builds. Put on one zero, their energies agreed within 0.13 meV per atom in nine of ten, but about one magnetic run in fifty ended in another state."}, "notes": ["A learned potential took the relaxation's first steps, and DFT finished it. No distortion of lower symmetry was looked for, except any that an order of spins or orbitals brings, so the crystal may be unstable against one.", "The hull is built from a list of measured and predicted phases of these elements, in the same method. Most of those were relaxed by a learned potential and then loosely by DFT, which in a few left the potential's cell as it was.", "In our tests the cohesive energies of 22 transition metals missed by 0.4 eV per atom on average, and a compound carries its elements' errors in proportion.", "The states at the Fermi level are averaged over about 0.1 eV.", "A label such as Y1 counts that element's sites, in the structure's order.", "The formation energy is relative to hcp Y (ferromagnetic in r²SCAN, unlike the real metal; the moments lower that metal by about 40 meV per Y atom), fcc Rh, fcc Pd (ferromagnetic in r²SCAN, unlike the real metal; the moments lower that metal by about 10 meV per Pd atom) and α-Ga.", "Our list of phases has no other structure of this formula, so none was compared."], "values": {"formation_energy_eV_per_atom": -0.852, "energy_above_hull_meV_per_atom": 14, "cohesive_energy_eV_per_atom": 4.49, "band_gap_eV": 0.0, "states_at_fermi_level_per_eV_per_atom": 0.51, "unenhanced_sommerfeld_coefficient_mJ_per_K2_per_mol_of_atoms": 1.21, "density_g_per_cm3": 7.59, "volume_Å3_per_atom": 18.2, "magnetic_order": "none", "dimensions_of_bonding": 3, "is_polar": true, "nearest_neighbours_Å": {"Ga–Ga": 2.56, "Rh–Ga": 2.61, "Pd–Ga": 2.63, "Y–Rh": 2.9, "Y–Pd": 2.91}, "neighbours": {"Y1": "3 Rh (1 at 2.90 and 2 at 3.07 Å), 10 Ga (4 at 3.01, 2 at 3.16 and 4 at 3.33 Å), 2 Pd at 3.52 Å and 2 Y at 3.72 Å", "Y2": "3 Pd (1 at 2.91 and 2 at 3.06 Å), 10 Ga (4 at 3.01, 2 at 3.14 and 4 at 3.35 Å), 2 Rh at 3.52 Å and 2 Y at 3.72 Å", "Rh": "6 Ga (2 at 2.61 and 4 at 2.63 Å) and 3 Y (1 at 2.90 and 2 at 3.07 Å)", "Pd": "6 Ga at 2.63 Å and 3 Y (1 at 2.91 and 2 at 3.06 Å)", "Ga1": "2 Ga at 2.56 and 2.77 Å, 2 Rh at 2.63 Å, 1 Pd at 2.63 Å and 5 Y (2 at 3.01, 1 at 3.16 and 2 at 3.33 Å) [2 more Ga at 3.31 Å]", "Ga2": "2 Ga at 2.59 and 2.77 Å, 1 Rh at 2.61 Å, 2 Pd at 2.63 Å and 5 Y (2 at 3.01, 1 at 3.14 and 2 at 3.35 Å) [2 more Ga at 3.31 Å]"}, "lowest_mixture_of_other_formulas": [{"formula": "YPdGa2", "space_group": "Cmcm", "share_of_atoms": 0.429, "formation_energy_eV_per_atom": -0.857, "structure_is_from": "the Materials Project"}, {"formula": "Y2Rh3Ga5", "space_group": "Ibam", "share_of_atoms": 0.357, "formation_energy_eV_per_atom": -0.876, "structure_is_from": "OQMD"}, {"formula": "Y3RhGa5", "space_group": "P-62m", "share_of_atoms": 0.161, "formation_energy_eV_per_atom": -0.841, "structure_is_by_analogy": true}, {"formula": "YPdGa", "space_group": "Pnma", "share_of_atoms": 0.054, "formation_energy_eV_per_atom": -0.944, "structure_is_from": "the Materials Project"}], "energy_above_that_mixture_meV_per_atom": 14}, "structure": {"cell": {"a": 6.615, "b": 4.35, "c": 10.122}, "sites": [["Y", "2a", 0, 0, 0], ["Y", "2b", 0.5, 0, 0.1676], ["Rh", "2a", 0, 0, 0.2861], ["Pd", "2b", 0.5, 0, 0.8798], ["Ga", "4c", 0.1936, 0, 0.7146], ["Ga", "4c", 0.3042, 0, 0.4504]], "relaxed_in": "r²SCAN", "before_relaxation": {"source": "a calculated one from the Open Quantum Materials Database", "space_group": "Amm2", "cell": {"a": 6.743, "b": 4.346, "c": 10.183}, "sites": [["Y", "2a", 0, 0, 0], ["Y", "2b", 0.5, 0, 0.1588], ["Rh", "2a", 0, 0, 0.285], ["Pd", "2b", 0.5, 0, 0.872], ["Ga", "4c", 0.1947, 0, 0.7128], ["Ga", "4c", 0.303, 0, 0.4442]]}}, "notes_on_the_results": {"notes": ["No lower state came from starting with parallel spins."]}, "run_times": {"relaxation_and_ground_state": ["The learned potential PET-MAD, first guess at the structure, which DFT may not use (8 atoms): 11 s on 4 vCPUs (Intel Xeon).", "r²SCAN single point, 5 runs (8 atoms): from 11 s (240 k-points, light settings) to 27 s (600 k-points) on 4 vCPUs (AMD EPYC), summing to 97 s.", "r²SCAN relaxation, 2 runs (8 atoms): 11 s (300 k-points, 6 steps) and 17 s (600 k-points, 5 steps) on 16 vCPUs (AMD EPYC).", "r²SCAN single point with band energies (8 atoms, 288 k-points, bands at 262 k-points): 17 s on 16 vCPUs (AMD EPYC).", "Together these used 19 vCPU-minutes."]}}